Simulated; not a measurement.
{"formula": "PbCrO(BO3)", "space_group": "Pnma", "property": "electric field gradients and quadrupole couplings", "method": {"name": "r²SCAN+U (U = 1 eV on Cr)", "program": "dft", "known_error": "In our tests on 74 crystals, none a known magnet or with a U, 83 quadrupole couplings lay typically 10% from the measured ones, but small ones can be far off, and in four salts with nearly degenerate d orbitals Fe's Mössbauer splittings were mostly 1.6 to 3 times too large."}, "notes": ["The gradients are for atoms at rest. Vzz is the tensor's principal value of largest size. A coupling is the size of eQVzz/h, for the isotope's tabulated quadrupole moment Q (Stone, IAEA, INDC(NDS)-0833, 2021). A site's number counts its element's sites in the structure's order.", "Spin–orbit coupling is left out, which can move the gradients at and beside Pb. In our tests it moved some heavy elements' by next to nothing, and Bi's in Bi₂Se₃ by over half.", "We haven't compared a gradient at Pb with measurement, so the known error doesn't cover it.", "The gradients are those of the magnetic state, whose order, uneven filling of the orbitals or slight distortion can give a site a gradient or an asymmetry that the structure's symmetry forbids. Where it makes a site's atoms differ, the largest is given. An NQR line leaves out the hyperfine field of that order, which would split it.", "The remaining notes are on the crystal's structure and ground state.", "In our tests on oxides, the gap in r²SCAN with a U missed measured ones by 0.5 eV on average, and was about as often too wide as too narrow.", "With spin–orbit coupling a gap in r²SCAN+U is usually too narrow, so it needn't be nearer the real one than the gap without.", "r²SCAN+U can choose the wrong magnetic order, or give one to a crystal that really has none."], "caution": "Some of these results are doubtful; see the notes after them.", "values": {"sites": {"Pb": {"Vzz_1e21_V_per_m2": 29.1, "asymmetry": 0.68}, "Cr": {"Vzz_1e21_V_per_m2": -6.16, "asymmetry": 0.68, "isotope": "53Cr", "quadrupole_coupling_size_MHz": 22.4, "highest_NQR_line_MHz": 12.0}, "B": {"Vzz_1e21_V_per_m2": 2.5, "asymmetry": 0.01, "Vzz_axis": "at 89° to its shortest bond (to O)", "isotope": "11B", "quadrupole_coupling_size_MHz": 2.46, "highest_NQR_line_MHz": 1.23}, "O1": {"Vzz_1e21_V_per_m2": 6.09, "asymmetry": 0.46, "isotope": "17O", "quadrupole_coupling_size_MHz": 3.77, "highest_NQR_line_MHz": 1.09}, "O2": {"Vzz_1e21_V_per_m2": -0.72, "asymmetry": 0.84, "isotope": "17O", "quadrupole_coupling_size_MHz": 0.448, "highest_NQR_line_MHz": 0.122}, "O3": {"Vzz_1e21_V_per_m2": -5.65, "asymmetry": 0.95, "isotope": "17O", "quadrupole_coupling_size_MHz": 3.5, "highest_NQR_line_MHz": 0.933}}}, "structure": {"cell": {"a": 7.079, "b": 5.974, "c": 8.087}, "sites": [["Pb", "4c", 0.0698, 0.25, 0.3654], ["Cr", "4a", 0, 0, 0], ["B", "4c", 0.276, 0.25, 0.7652], ["O", "4c", 0.1688, 0.25, 0.9084], ["O", "4c", 0.3973, 0.25, 0.3772], ["O", "8d", 0.1695, 0.5501, 0.195]], "relaxed_in": "r²SCAN+U (U = 1 eV on Cr)", "starting_structure": "a measured one from the Crystallography Open Database"}, "ground_state": {"method": "r²SCAN+U", "program": "dft", "energy_above_hull_meV_per_atom": 0, "magnetic_order": "antiferromagnetic"}, "notes_on_the_results": {"notes": ["Among the atoms of B, Vzz lies along 2 different directions.", "By Löwdin's projections, B's p orbital along the axis of Vzz holds 0.56 electrons, and the two across it 0.63 each on average. These counts move charge from anions to cations, so they compare only between sites with like neighbours, and to about 0.03 electron. In our tests an imbalance of under 0.2 electron followed the gradient poorly.", "Where the asymmetry is near 1, Vzz's sign and axis say little."]}, "run_times": {"this_property": ["r²SCAN+U single point with electric field gradients (28 atoms, 128 k-points, spin-polarised): 37 s on 16 vCPUs (AMD EPYC).", "r²SCAN+U single point (28 atoms, 128 k-points, spin-polarised): 56 s on 16 vCPUs (AMD EPYC).", "Together these used 25 vCPU-minutes."]}}